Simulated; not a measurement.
{"material": "amorphous Si₇₉La₁₁Al₁₀ oxynitride with 55% N", "family": "silicate glasses and oxynitrides", "design": {"base": "Si", "second": "Al", "second_percent": 10, "third": "La", "third_percent": 11, "fourth": null, "fourth_percent": 0, "nitrogen": 55}, "nominal_atomic_percent": {"Al": 4.02, "La": 4.42, "N": 32.88, "O": 26.9, "Si": 31.77}, "method": "One cell of this glass, which learned potentials quenched from the melt and DFT then relaxed. One cell's values scatter about the glass's. Springs kept the hot anions from pairing. So fast a quench leaves more disorder than a real glass has, and the composition may really crystallise or unmix. VASP then calculated the cells in r²SCAN+rVV10 at one k-point, without spin. A cell counts as relaxed if no force is over 0.15 eV/Å. A learned potential proposes how the ions follow a strain or a field, and directions in which it slides are pinned. That can leave one cell's modulus a fifth too high. The moduli are Voigt's averages, an upper bound. Neighbours are counted within 1.32 times the cation's usual distance to its three nearest anions, and their means are over the cations. The mean bond length averages each kind of bond's median. The formation energy is from the elements' crystals and molecules, whose runs had their own cutoff and k-meshes, with no correction. The electrons' responses are plain r²SCAN's. The spectrum is of independent electrons on a finer mesh, with the empty bands raised by HSE06's shift. Tauc's line is fitted where α is 30,000 to 200,000 per cm, and no gap is given where it ends well below the cells' lowest transitions. The index is at 633 nm, from ε∞ in a finite field, with that spectrum's dispersion.", "check_against_measurements": {"summary": "Against measurements on dense films and bulk glasses of oxides and oxynitrides, this method's mean error, and its root-mean-square error in a change, were: density 1% low and 5% (45 cases); Young's modulus 18% low and 21% (29 cases); index 1% high and 3% (34 cases); dielectric constant κ 3% low and 37% (76 cases); Tauc gap 13% low and 23% (31 cases, and 1 with no value). Over amorphous materials of all sorts, they were 1% high and 2% for 50 bond lengths, and 1% high and 13% for 53 coordination numbers. No formation energy or thermal conductivity was compared.", "properties": {"density": {"bar": "met", "least_change_taken_as_resolved": "12%"}, "Young's modulus": {"bar": "missed, with an error in a change of 21% (23% among films), against a bar of 11% and 64% for predicting no change", "least_change_taken_as_resolved": "26%"}, "refractive index": {"bar": "missed, with an error in a change of 4.1% among films, against a bar of 3.5% and 19% for predicting no change", "least_change_taken_as_resolved": "7%"}, "dielectric constant κ": {"bar": "missed, with an error in a change of 37% (45% among films), against a bar of 15% and 90% for predicting no change", "least_change_taken_as_resolved": "45%"}, "Tauc gap": {"bar": "missed, with an error in a change of 23%, against a bar of 9% and 39% for predicting no change", "least_change_taken_as_resolved": "26%"}, "mean bond length": {"bar": "missed, with an error in a change of 2.7% among films, against a bar of 2% and 22% for predicting no change", "least_change_taken_as_resolved": "4%"}, "mean coordination number": {"bar": "missed, with an error in a change of 13% (15% among films), against a bar of 10% and 69% for predicting no change", "least_change_taken_as_resolved": "17%"}}}, "atoms_in_the_cell": {"Al": 4, "La": 4, "N": 32, "O": 26, "Si": 31}, "density_g_per_cm3": 3.407, "youngs_modulus_gpa": 160.539, "mean_coordination": 4.359, "mean_bond_length_angstrom": 1.859, "formation_energy_ev_per_atom": -1.972, "static_dielectric_constant": 9.776, "refractive_index": 1.892, "tauc_gap_ev": 4.978, "bulk_modulus_gpa": 121.394, "shear_modulus_gpa": 62.731, "electronic_dielectric_constant": 3.502, "hse06_gap_between_levels_at_gamma_ev": 4.31, "failures": [], "structure_from_the_learned_potential": {"cubic_cell_side_angstrom": 10.534, "positions_angstrom": {"Al": [[1.896, 5.822, 1.514], [2.636, 8.8, 2.248], [6.659, 4.612, 7.03], [5.663, 9.891, 2.104]], "La": [[10.497, 0.56, 2.608], [9.336, 4.6, 8.655], [5.175, 8.691, 7.621], [5.964, 4.455, 10.399]], "N": [[3.092, 7.152, 1.768], [1.73, 3.479, 8.547], [2.366, 9.994, 0.826], [7.411, 8.439, 9.254], [2.002, 1.801, 2.094], [10.274, 0.64, 5.15], [8.82, 4.726, 3.278], [5.4, 1.231, 4.818], [5.929, 0.242, 8.952], [5.368, 8.976, 5.195], [0.249, 3.295, 4.971], [5.635, 8.066, 2.53], [8.986, 2.222, 1.696], [9.989, 8.314, 9.423], [8.195, 4.912, 6.03], [4.376, 2.755, 9.724], [0.604, 6.659, 0.361], [0.757, 0.4, 9.136], [2.523, 4.291, 0.673], [0.177, 5.655, 5.262], [9.181, 9.713, 7.469], [8.303, 7.009, 1.203], [9.357, 6.999, 7.026], [5.059, 3.982, 4.728], [3.88, 10.189, 3.028], [8.663, 0.44, 9.931], [1.934, 4.658, 3.133], [1.176, 6.261, 7.978], [7.449, 6.973, 4.257], [5.524, 6.91, 0.106], [3.336, 0.383, 8.719], [2.697, 4.933, 5.991]], "O": [[3.372, 10.378, 5.999], [4.148, 3.022, 2.421], [7.222, 5.219, 8.576], [6.323, 2.939, 6.864], [7.667, 0.118, 5.561], [1.518, 1.499, 6.938], [6.73, 9.446, 0.714], [10.296, 2.638, 9.907], [6.618, 3.466, 2.274], [3.509, 5.115, 8.795], [2.17, 8.494, 9.128], [7.182, 7.711, 6.845], [3.866, 2.32, 6.696], [4.658, 0.683, 0.816], [9.982, 2.402, 7.442], [1.283, 9.016, 3.36], [9.952, 9.211, 1.407], [6.946, 0.182, 2.949], [7.862, 3.15, 9.949], [5.164, 5.404, 2.234], [5.257, 5.663, 6.792], [1.082, 7.958, 5.636], [10.065, 7.086, 3.175], [7.913, 2.337, 4.174], [9.384, 8.852, 4.782], [4.563, 6.603, 4.514]], "Si": [[2.152, 10.073, 9.683], [9.174, 10.132, 5.806], [0.225, 8.178, 4.222], [1.452, 4.605, 4.744], [0.188, 1.956, 5.98], [5.193, 2.586, 5.786], [5.253, 3.995, 3.035], [2.301, 4.927, 7.702], [6.945, 7.764, 0.32], [3.029, 3.754, 9.709], [3.062, 0.993, 7.107], [3.199, 0.676, 1.74], [0.992, 7.369, 9.358], [8.882, 2.065, 0.045], [7.192, 10.117, 9.778], [8.16, 3.183, 2.766], [4.674, 1.115, 9.656], [8.535, 6.452, 2.929], [9.84, 7.811, 0.675], [2.551, 3.39, 2.13], [0.664, 2.093, 8.598], [9.839, 10.085, 9.02], [8.541, 8.175, 7.963], [5.793, 7.7, 4.168], [9.455, 4.511, 4.91], [4.741, 6.919, 1.642], [0.406, 6.764, 6.507], [7.021, 0.949, 4.344], [4.449, 10.299, 4.704], [8.049, 6.669, 5.875], [4.345, 5.35, 5.493]]}}, "structure_relaxed_by_dft": {"cubic_cell_side_angstrom": 10.535, "positions_angstrom": {"Al": [[1.877, 5.812, 1.519], [2.645, 8.794, 2.252], [6.668, 4.633, 7.046], [5.658, 9.903, 2.091]], "La": [[10.497, 0.521, 2.598], [9.359, 4.61, 8.653], [5.17, 8.696, 7.61], [5.951, 4.458, 10.39]], "N": [[3.082, 7.14, 1.772], [1.721, 3.469, 8.538], [2.389, 9.991, 0.828], [7.407, 8.448, 9.245], [1.999, 1.789, 2.117], [10.281, 0.65, 5.123], [8.832, 4.727, 3.278], [5.413, 1.228, 4.837], [5.924, 0.252, 8.947], [5.364, 8.968, 5.198], [0.252, 3.356, 5.07], [5.626, 8.072, 2.518], [9.013, 2.222, 1.715], [9.979, 8.303, 9.417], [8.198, 4.935, 6.035], [4.357, 2.747, 9.737], [0.592, 6.641, 0.356], [0.759, 0.392, 9.146], [2.496, 4.279, 0.678], [0.168, 5.73, 5.21], [9.188, 9.719, 7.467], [8.286, 7.005, 1.191], [9.366, 7.005, 7.028], [5.054, 3.984, 4.725], [3.883, 10.193, 3.04], [8.661, 0.449, 9.937], [1.928, 4.648, 3.137], [1.173, 6.248, 7.98], [7.459, 6.986, 4.246], [5.505, 6.906, 0.092], [3.333, 0.379, 8.72], [2.697, 4.961, 5.992]], "O": [[3.388, 10.386, 6.005], [4.151, 3.014, 2.408], [7.248, 5.247, 8.59], [6.325, 2.959, 6.877], [7.687, 0.092, 5.532], [1.515, 1.483, 6.929], [6.71, 9.444, 0.702], [10.303, 2.635, 9.919], [6.628, 3.468, 2.272], [3.505, 5.108, 8.812], [2.15, 8.486, 9.133], [7.185, 7.724, 6.839], [3.86, 2.331, 6.693], [4.67, 0.673, 0.823], [9.962, 2.361, 7.454], [1.29, 8.983, 3.354], [9.95, 9.204, 1.383], [6.935, 0.195, 2.941], [7.863, 3.163, 9.975], [5.16, 5.399, 2.217], [5.26, 5.677, 6.798], [1.134, 7.974, 5.664], [10.065, 7.102, 3.123], [7.918, 2.345, 4.185], [9.427, 8.826, 4.802], [4.575, 6.604, 4.508]], "Si": [[2.153, 10.065, 9.689], [9.199, 10.128, 5.8], [0.254, 8.129, 4.231], [1.45, 4.641, 4.75], [0.182, 1.951, 5.987], [5.2, 2.592, 5.793], [5.254, 3.992, 3.028], [2.307, 4.921, 7.705], [6.924, 7.766, 0.305], [3.008, 3.743, 9.72], [3.064, 0.998, 7.113], [3.208, 0.676, 1.752], [0.976, 7.355, 9.362], [8.885, 2.069, 0.061], [7.188, 10.126, 9.771], [8.172, 3.186, 2.772], [4.669, 1.11, 9.658], [8.533, 6.453, 2.916], [9.829, 7.788, 0.679], [2.545, 3.379, 2.135], [0.653, 2.079, 8.604], [9.834, 10.086, 9.025], [8.542, 8.177, 7.961], [5.802, 7.707, 4.157], [9.45, 4.536, 4.92], [4.731, 6.918, 1.634], [0.416, 6.782, 6.511], [7.028, 0.953, 4.344], [4.46, 10.3, 4.709], [8.055, 6.688, 5.87], [4.348, 5.358, 5.492]]}}, "run_times": ["melt and quench on the learned potential PET-MAD-S 1.6 (with VASP's single points, to correct its pressure), 6 runs (97 to 102 atoms): 2,777 to 3,443 s each on 4 vCPUs (Intel Xeon).", "r²SCAN+rVV10 relaxation in VASP, 6 runs (97 to 102 atoms): 257 to 585 s each on 16 vCPUs (AMD EPYC, Intel Xeon).", "r²SCAN response to a field in VASP, 4 runs (97 to 102 atoms): 918 to 1,792 s each on 16 vCPUs (AMD EPYC, Intel Xeon).", "r²SCAN+rVV10 force constants in VASP, 4 runs (97 to 102 atoms): 399 to 757 s each on 16 vCPUs (AMD EPYC, Intel Xeon).", "r²SCAN+rVV10 elastic constants in VASP, 6 runs (97 to 102 atoms): 626 to 966 s each on 16 vCPUs (AMD EPYC, Intel Xeon).", "HSE06 levels in VASP, 4 runs (97 to 102 atoms): 118 to 230 s each on 16 vCPUs (AMD EPYC, Intel Xeon).", "r²SCAN optical spectrum in VASP, 4 runs (97 to 102 atoms): 547 to 766 s each on 16 vCPUs (AMD EPYC, Intel Xeon)."]}